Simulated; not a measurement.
{"formula": "MoO(SO4)", "space_group": "P-1", "property": "lattice thermal conductivity", "of": {"temperature_K": 300}, "method": {"name": "the phonons' Boltzmann equation with three-phonon, four-phonon and isotope scattering but none by spins, and wave-like tunnelling between branches, on forces from r²SCAN+U", "program": "The DFT code, and phono3py 4.13, with our own scripts for the force constants, the four-phonon rates and the isotopes' scattering", "known_error": "In our test of r²SCAN near 300 K on 44 crystals that are bonded in three dimensions, it lay typically 13% above single crystals' measured values and 50% above polycrystals', and one in ten was off by a factor of 2. None of those was a metal or a magnet, or held hydrogen. Our first tests had four-phonon rates from the quartic constants alone. With this record's method, on r²SCAN's or r²SCAN+rVV10's forces from the DFT code, 68 crystals' conductivities near 300 K lay a median of 12% above their measured values, and missed them by a factor of 1.3 on average. Most of those have no molecular ion."}, "notes": ["The crystal is taken as perfectly ordered, and any mixing of its elements on one kind of site, as in a solid solution, would usually lower the conductivity, and greatly if their masses differ widely.", "The conductivity is a mean over directions, for the perfect lattice as it is at 0 K, whether or not that survives to this temperature.", "The force constants were fitted to the forces in 70 randomly displaced supercells, with Born charges found by perturbation theory with PBEsol+U, on the crystal as relaxed in that, with a U of 4.38 eV on Mo.", "The forces are those of the antiferromagnetic state that was calculated, at 0 K. Heat that the spins carry is left out, and so is their scattering of phonons. That scattering would lower the lattice's part, above all where the spins are disordered. In our test at 300 K, MnF₂, MnO and MnTe, and NiO and Fe₂O₃ with a U, came out at 0.7 to 1.4 times their measured conductivities, but Cr₂O₃ at 3.4 times.", "The strongest bonds set the cubic forces' share, which says little of a loosely held atom.", "The carriers' medians are weighted by the heat that each mode carries, and that of the free path needn't be the product of the other two. These medians follow whichever modes still carry the heat, so more scattering can raise them.", "The carriers' speed along a direction is only its part that way, and the figures that name no direction are of the mean.", "Branches are counted from the lowest at each wavevector.", "The phonons' mesh has 567 wavevectors, and a listed mode's share of the heat is that of all its equivalent wavevectors together. The modes nearest Γ also stand for the longer waves that the mesh misses, so their shares, and those of the lowest frequencies, depend on the mesh.", "Tunnelling between branches is in the conductivity, and is left out of the shares of the heat and of the medians.", "An element's sites are numbered in the order in which the structure lists them.", "The heat capacity and the diffusivity too are the vibrations' alone.", "Wavevectors q are in the reciprocal axes of the conventional cell.", "The remaining notes are on the crystal's structure and ground state.", "The gap in r²SCAN+U may be too narrow, but a U on Mo or W can also open a gap in a crystal that is really a metal.", "r²SCAN+U can choose the wrong magnetic order, or give one to a crystal that really has none."], "values": {"conductivity_W_per_m_K": 6.5, "conductivity_by_axis_W_per_m_K": {"a": 6.1, "b": 5.9, "c": 6.6}, "principal_conductivities_W_per_m_K": [2.7, 7.6, 9.2], "isotopically_pure_conductivity_W_per_m_K": 6.5, "conductivity_in_100_nm_grains_W_per_m_K": 4.1, "conductivity_by_axis_within_one_100_nm_grain_W_per_m_K": {"a": 3.8, "b": 3.6, "c": 4.3}, "frequency_below_which_heat_is_carried_in_100_nm_grains_cm-1": {"50%": 72, "90%": 215}, "percent_of_heat_by_the_lowest_three_branches_in_100_nm_grains": 73, "lattice_thermal_diffusivity_mm2_per_s": 3.0, "isochoric_heat_capacity_MJ_per_m3_K": 2.16, "heat_carriers": {"median_free_path_nm": 57, "median_speed_km_per_s": 4.0, "median_lifetime_ps": 12, "percent_of_heat_capacity_that_carries_half_the_heat": 0.47}, "heat_carriers_along_the_best_direction": {"median_speed_km_per_s": 4.3, "median_lifetime_ps": 14, "percent_of_heat_capacity_that_carries_half_the_heat": 0.23}, "heat_carriers_along_the_worst_direction": {"median_speed_km_per_s": 1.8, "median_lifetime_ps": 9.0, "percent_of_heat_capacity_that_carries_half_the_heat": 0.51}, "frequency_below_which_heat_is_carried_cm-1": {"50%": 57, "90%": 155}, "percent_of_heat_by_frequency_cm-1": {"0 to 50": 37, "50 to 100": 46, "100 to 150": 7, "150 to 200": 4, "200 to 250": 1, "250 to 300": 1, "over 300": 5}, "percent_of_heat_by_branch": {"1": 20, "2": 41, "3": 22, "4": 3, "5": 1, "6": 1, "7 to 42": 12}, "modes_that_carry_the_most_heat": [{"branch": 2, "at": "q = (0, 1/9, 0)", "equivalent_wavevectors": 2, "frequency_cm-1": 31, "speed_km_per_s": 7.0, "lifetime_ps": 43, "percent_of_heat": 5.2}, {"branch": 2, "at": "q = (0, 0, 1/7)", "equivalent_wavevectors": 2, "frequency_cm-1": 36, "speed_km_per_s": 7.5, "lifetime_ps": 29, "percent_of_heat": 3.7}, {"branch": 3, "at": "q = (1/9, 0, 0)", "equivalent_wavevectors": 2, "frequency_cm-1": 53, "speed_km_per_s": 8.1, "lifetime_ps": 18, "percent_of_heat": 3.0}, {"branch": 2, "at": "q = (1/9, 0, −1/7)", "equivalent_wavevectors": 2, "frequency_cm-1": 30, "speed_km_per_s": 4.8, "lifetime_ps": 49, "percent_of_heat": 2.8}, {"branch": 3, "at": "q = (0, 1/9, 0)", "equivalent_wavevectors": 2, "frequency_cm-1": 45, "speed_km_per_s": 7.0, "lifetime_ps": 22, "percent_of_heat": 2.6}, {"branch": 2, "at": "q = (1/9, −1/9, 0)", "equivalent_wavevectors": 2, "frequency_cm-1": 47, "speed_km_per_s": 6.8, "lifetime_ps": 23, "percent_of_heat": 2.5}, {"branch": 3, "at": "q = (0, 0, 1/7)", "equivalent_wavevectors": 2, "frequency_cm-1": 54, "speed_km_per_s": 7.5, "lifetime_ps": 17, "percent_of_heat": 2.2}, {"branch": 3, "at": "q = (0, 1/9, −1/7)", "equivalent_wavevectors": 2, "frequency_cm-1": 59, "speed_km_per_s": 7.8, "lifetime_ps": 12, "percent_of_heat": 1.8}], "heat_capacity_weighted_anharmonic_linewidth_percent_of_frequency": 2.7, "cubic_forces_at_classical_thermal_displacements_percent_of_harmonic": 14, "four_phonon_percent_of_heat_carrying_phonons_scattering": 8, "tunnelling_percent_of_conductivity": 5}, "structure": {"cell": {"a": 5.181, "b": 5.268, "c": 7.367, "alpha": 110.07, "beta": 108.97, "gamma": 92.44}, "sites": [["Mo", "1a", 0, 0, 0], ["Mo", "1g", 0, 0.5, 0.5], ["S", "2i", 0.396, 0.1415, 0.7522], ["O", "2i", 0.0645, 0.2954, 0.236], ["O", "2i", 0.2946, 0.1865, 0.9258], ["O", "2i", 0.2767, 0.8687, 0.5865], ["O", "2i", 0.2987, 0.8258, 0.164], ["O", "2i", 0.3351, 0.3565, 0.6688]], "relaxed_in": "r²SCAN+U (U = 2.7 eV on Mo)", "starting_structure": "a calculated one from the Alexandria database"}, "ground_state": {"method": "r²SCAN+U", "program": "dft", "energy_above_hull_meV_per_atom": 0, "magnetic_order": "antiferromagnetic"}, "notes_on_the_results": {"notes": ["The isotopes' scattering is by Tamura's formula, with each atom's density of modes from our own sum over 23,809 wavevectors, in place of phono3py's widths.", "The four-phonon rates are our own sum of the golden rule. Beside the quartic constants, their amplitude has the cubic ones in second order, which cancel much of the quartic term where stiff bonds swing.", "Resonances, which the three-phonon rates already count, are subtracted from the four-phonon ones, and a rate that then falls below zero is set to zero.", "The direction of the lowest principal value lies 45° from b.", "The mean conductivity may not be converged, since in the relaxation-time approximation it changes by 12% between a coarser mesh of phonons and this one.", "The conductivity would be 9% higher without four-phonon scattering, and 1% lower in the relaxation-time approximation.", "Our own correction for the longest sound waves, which phono3py's mesh samples poorly, gives 17% of the conductivity.", "The grains' walls are taken to scatter every phonon. The conductivity in grains includes 0.31 W/(m K) of tunnelling, which was calculated again with the walls' scattering added to the modes' widths. The values by axis within one grain include tunnelling.", "Tunnelling isn't calculated again for the mean values without four-phonon scattering and with one isotope of each element, but is held at 0.30 W/(m K).", "By the fitted force constants, the lowest optical mode at Γ is 82 cm⁻¹, with 88% of its kinetic energy on O (37% on O3 and 21% on O2) and 12% on S; and the lowest mode of the waves that double the cell, at q = (1/2, 0, 0), is 45 cm⁻¹, with 99% of its kinetic energy on O (33% on O3 and 24% on O5). A mode can be low because its atoms are heavy, so these shares needn't show which atom is held most loosely.", "A separate calculation of its harmonic spectrum, by frozen waves, found no imaginary mode at its own wavevectors."]}, "run_times": {"this_property": ["Drawing of randomly displaced supercells: 3 s on 4 vCPUs (AMD EPYC).", "r²SCAN+U single point, 74 runs (spin-polarised): from 33 s (84 atoms, 9 k-points) to 4.0 min (140 atoms, 12 k-points) on 16 vCPUs, summing to 1.8 h.", "PBEsol+U single point, 2 runs (28 atoms, 36 k-points, spin-polarised): 8 s each on 16 vCPUs (AMD EPYC).", "PBEsol+U search for the lowest filling of the orbitals (28 atoms, 8 k-points, spin-polarised, light settings): 22 s on 4 vCPUs (AMD EPYC).", "PBEsol+U relaxation, 2 runs (28 atoms, spin-polarised): 25 s (36 k-points, 11 steps) and 36 s (120 k-points, 5 steps) on 16 vCPUs (AMD EPYC).", "PBEsol+U single point with band energies, 2 runs (28 atoms, 120 k-points, spin-polarised): 29 s (bands at 24 k-points) and 46 s (bands at 125 k-points) on 16 vCPUs (AMD EPYC).", "PBEsol+U DFPT permittivity and Born charges with their ground state (28 atoms, 48 k-points, 5×5×5 k-mesh for the density and further k-points of its own for the field's response, spin-polarised): 8.0 min on 16 vCPUs (Intel Xeon).", "phono3py and our own script, phonon Boltzmann transport with three-phonon scattering and randomly sampled four-phonon processes, after a fit of force constants to given forces (14 atoms, 567 three-phonon q-points): 18 min on 16 vCPUs (AMD EPYC).", "Together these used 37 vCPU-hours."]}}